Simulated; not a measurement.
{"formula": "Y2SiO5", "space_group": "P2_1/c", "property": "effective masses", "method": {"name": "r²SCAN without spin–orbit coupling or phonons, as the bare bands' conductivity masses, averaged over each edge's carriers at 300 K", "program": "The DFT code and BoltzTraP2 26.3.1", "known_error": "We have no test on bands as narrow as its holes', whose masses depend strongly on the functional, and whose real carriers often hop as small polarons, while in our tests the electrons' masses of 12 semiconductors were 8% off HSE06's."}, "notes": ["A carrier's mass is the harmonic mean over directions.", "The distance to the next band is the least at one k-point, among the states within 0.1 eV of the edge.", "A density-of-states mass gives the effective density of states at 300 K, and can lie under the conductivity mass where a band isn't parabolic.", "Values are capped at 50 mₑ. A heavier mass is only rough, and the interpolation's noise can make it far too light.", "Coordinates of k are in the reciprocal axes of the conventional cell.", "The remaining notes are on the crystal's structure and ground state.", "The gap in r²SCAN is typically 20 to 30% too narrow, by our tests."], "caution": "The crystal's structure or ground state is in some doubt; see the notes after the results.", "structure": {"cell": {"a": 9.051, "b": 6.872, "c": 6.689, "beta": 106.13}, "sites": [["Y", "4e", 0.0268, 0.1253, 0.2325], ["Y", "4e", 0.3763, 0.1394, 0.0621], ["Si", "4e", 0.2995, 0.5884, 0.0277], ["O", "4e", 0.1153, 0.6352, 0.9922], ["O", "4e", 0.1139, 0.119, 0.94], ["O", "4e", 0.292, 0.0713, 0.3404], ["O", "4e", 0.3747, 0.0487, 0.728], ["O", "4e", 0.3961, 0.7188, 0.5216]], "relaxed_in": "r²SCAN", "starting_structure": "a calculated one from the Open Quantum Materials Database"}, "values": {"electron_mass_mₑ": 1.9, "electron_masses_by_direction_mₑ": {"normal to the bc plane": 1.4, "along c": 2.1, "along b": 2.4}, "electron_density_of_states_mass_mₑ": 1.5, "effective_density_of_conduction_states_at_300_K_per_cm3": 4.7e+19, "conduction_bottom_at": "Γ", "distance_to_the_next_conduction_band_eV": 0.27, "hole_mass_mₑ": 3.6, "hole_masses_by_direction_mₑ": {"along b": 1.8, "at 2° from c": 3.5, "at 2° from the normal to the bc plane": "over 50"}, "hole_density_of_states_mass_mₑ": 7.2, "effective_density_of_valence_states_at_300_K_per_cm3": 4.8e+20, "valence_top_at": "near k = (0, 0.47, 0)", "distance_to_the_next_valence_band_eV": 0.0}, "ground_state": {"method": "r²SCAN", "program": "dft", "energy_above_hull_meV_per_atom": 12, "magnetic_order": "none"}, "notes_on_the_results": {"notes": ["Holes, whose edge lies at a point near k = (0, 0.47, 0): 1.83 mₑ along b, 3.54 at 2° from c and 79 at 2° from the normal to the bc plane, with a harmonic mean of 3.56. Their density-of-states mass, with all bands and valleys, is 7.19 mₑ. At the edge's own wavevector, the next band lies 0.02 eV lower. Among the states within 0.1 eV of the edge, that vertical distance falls to zero.", "The remaining notes are on the crystal's structure and ground state.", "The crystal lies 12 meV per atom above another structure of this formula, a measured one (COD 1542007) in space group C2/c."]}, "run_times": {"this_property": ["r²SCAN single point with band energies, 5 runs (32 atoms, 24 k-points): from 13 s (bands at 48 k-points) to 36 s (bands at 320 k-points) on 16 vCPUs (AMD EPYC), summing to 2.4 min.", "r²SCAN single point with band energies (32 atoms, 24 k-points, bands at 1 k-point): 14 s on 4 vCPUs (AMD EPYC).", "BoltzTraP2, band interpolation and Boltzmann transport (32 atoms, 10 bands, 561 irreducible k-points): 5 s on 4 vCPUs (AMD EPYC).", "Together these used 40 vCPU-minutes."]}}